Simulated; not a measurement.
{"series": "dissociative adsorption, as the face changes (reaction: AsH₃(g) → AsH₂* + H*; crystal: Si; cover of the other sites: none)", "what_changes": "the face", "about": "These values are gathered from the members' own records, and the series may have further members that aren't given here. A pair of members is compared in the methods that have both. The methods disagree on it if two put it in opposite orders, each by more than any stated margin, and it's otherwise too close to tell if one is within that margin. Signs are counted likewise. A percentage is null where the mean size is within the margin. Agreement between methods doesn't show that they're right.", "quantities": [{"quantity": "the barrier from the lowest earlier minimum on the surface to the saddle, in eV", "methods_and_checks": ["Plane-wave PAW DFT on slabs in the DFT code, with no zero-point terms. A learned potential proposed the structures, r²SCAN+rVV10 converged them, and any other method is a single point on those. This sort of step missed our check against measurements. Against 3 measured activation energies of hydrides' and HCl's sticking on Si(001) and Ge(001), with zero-point terms added and the lowest of our mechanisms for each, r²SCAN+rVV10 was off by 0.33 eV on average (98% of their mean size), and too low in each. On the same structures the error was 0.26 eV (77%) in HSE06-D3(BJ), 0.21 eV (62%) in rev-vdW-DF2, 0.19 eV (57%) in RPBE. An apparent activation energy of sticking is only a rough measure of the saddle's energy from the gas. RPBE has no dispersion term, so can put a state that dispersion binds, as it does a large adsorbed molecule, far too high. The methods' agreement is therefore also counted without it."], "members": [{"member": "(001)-2×1 in a cell of four dimers, at the two atoms of one dimer (bare Si and bare Si)", "r²SCAN+rVV10": 0.58, "HSE06-D3(BJ)": 0.65, "rev-vdW-DF2": 0.56, "RPBE": 0.53}, {"member": "(001)-2×1 with rebonded SB steps, at two neighbouring rebonded atoms at a step's foot (bare Si and bare Si)", "note": "Its value was withheld."}, {"member": "(001)-2×1, at the two atoms of one dimer (bare Si and bare Si)", "r²SCAN+rVV10": 0.58, "HSE06-D3(BJ)": 0.65, "rev-vdW-DF2": 0.56, "RPBE": 0.53}, {"member": "(111)-2×2 with adatoms, at an adatom and the nearest rest atom (bare Si and bare Si)", "r²SCAN+rVV10": 0.07, "HSE06-D3(BJ)": 0.03, "rev-vdW-DF2": 0.06, "RPBE": 0.18}], "agreement": {"margin": 0.03, "all methods but RPBE": {"on_each_member's_sign": {"agree": 2, "disagree": 0, "too_close_to_tell": 1}, "on_each_pair's_order": {"agree": 2, "disagree": 0, "too_close_to_tell": 1}}, "all methods": {"on_each_member's_sign": {"agree": 2, "disagree": 0, "too_close_to_tell": 1}, "on_each_pair's_order": {"agree": 2, "disagree": 0, "too_close_to_tell": 1}}, "HSE06-D3(BJ) against r²SCAN+rVV10": {"on_each_member's_sign": {"agree": 2, "disagree": 0, "too_close_to_tell": 1}, "on_each_pair's_order": {"agree": 2, "disagree": 0, "too_close_to_tell": 1}, "mean_difference": 0.0333, "mean_absolute_difference_as_percent_of_the_mean_size": 14.6, "mean_absolute_difference_in_changes_between_members_as_percent_of_their_mean_size": 21.6}, "rev-vdW-DF2 against r²SCAN+rVV10": {"on_each_member's_sign": {"agree": 3, "disagree": 0}, "on_each_pair's_order": {"agree": 2, "disagree": 0, "too_close_to_tell": 1}, "mean_difference": -0.0167, "mean_absolute_difference_as_percent_of_the_mean_size": 4.1, "mean_absolute_difference_in_changes_between_members_as_percent_of_their_mean_size": 2.0}, "RPBE against r²SCAN+rVV10": {"on_each_member's_sign": {"agree": 3, "disagree": 0}, "on_each_pair's_order": {"agree": 2, "disagree": 0, "too_close_to_tell": 1}, "mean_difference": 0.00333, "mean_absolute_difference_as_percent_of_the_mean_size": 17.1, "mean_absolute_difference_in_changes_between_members_as_percent_of_their_mean_size": 31.4}}}, {"quantity": "the largest rise on the whole way from the reactants to the products, any desorption included, in eV", "methods_and_checks": ["Plane-wave PAW DFT on slabs in the DFT code, with no zero-point terms. A learned potential proposed the structures, r²SCAN+rVV10 converged them, and any other method is a single point on those. This sort of step missed our check against measurements. Against 3 measured activation energies of hydrides' and HCl's sticking on Si(001) and Ge(001), with zero-point terms added and the lowest of our mechanisms for each, r²SCAN+rVV10 was off by 0.33 eV on average (98% of their mean size), and too low in each. On the same structures the error was 0.26 eV (77%) in HSE06-D3(BJ), 0.21 eV (62%) in rev-vdW-DF2, 0.19 eV (57%) in RPBE. An apparent activation energy of sticking is only a rough measure of the saddle's energy from the gas. RPBE has no dispersion term, so can put a state that dispersion binds, as it does a large adsorbed molecule, far too high. The methods' agreement is therefore also counted without it."], "members": [{"member": "(001)-2×1 in a cell of four dimers, at the two atoms of one dimer (bare Si and bare Si)", "r²SCAN+rVV10": 0.58, "HSE06-D3(BJ)": 0.65, "rev-vdW-DF2": 0.56, "RPBE": 0.53}, {"member": "(001)-2×1 with rebonded SB steps, at two neighbouring rebonded atoms at a step's foot (bare Si and bare Si)", "note": "Its value was withheld."}, {"member": "(001)-2×1, at the two atoms of one dimer (bare Si and bare Si)", "r²SCAN+rVV10": 0.58, "HSE06-D3(BJ)": 0.65, "rev-vdW-DF2": 0.56, "RPBE": 0.53}, {"member": "(111)-2×2 with adatoms, at an adatom and the nearest rest atom (bare Si and bare Si)", "r²SCAN+rVV10": 0.07, "HSE06-D3(BJ)": 0.03, "rev-vdW-DF2": 0.06, "RPBE": 0.18}], "agreement": {"margin": 0.03, "all methods but RPBE": {"on_each_member's_sign": {"agree": 2, "disagree": 0, "too_close_to_tell": 1}, "on_each_pair's_order": {"agree": 2, "disagree": 0, "too_close_to_tell": 1}}, "all methods": {"on_each_member's_sign": {"agree": 2, "disagree": 0, "too_close_to_tell": 1}, "on_each_pair's_order": {"agree": 2, "disagree": 0, "too_close_to_tell": 1}}, "HSE06-D3(BJ) against r²SCAN+rVV10": {"on_each_member's_sign": {"agree": 2, "disagree": 0, "too_close_to_tell": 1}, "on_each_pair's_order": {"agree": 2, "disagree": 0, "too_close_to_tell": 1}, "mean_difference": 0.0333, "mean_absolute_difference_as_percent_of_the_mean_size": 14.6, "mean_absolute_difference_in_changes_between_members_as_percent_of_their_mean_size": 21.6}, "rev-vdW-DF2 against r²SCAN+rVV10": {"on_each_member's_sign": {"agree": 3, "disagree": 0}, "on_each_pair's_order": {"agree": 2, "disagree": 0, "too_close_to_tell": 1}, "mean_difference": -0.0167, "mean_absolute_difference_as_percent_of_the_mean_size": 4.1, "mean_absolute_difference_in_changes_between_members_as_percent_of_their_mean_size": 2.0}, "RPBE against r²SCAN+rVV10": {"on_each_member's_sign": {"agree": 3, "disagree": 0}, "on_each_pair's_order": {"agree": 2, "disagree": 0, "too_close_to_tell": 1}, "mean_difference": 0.00333, "mean_absolute_difference_as_percent_of_the_mean_size": 17.1, "mean_absolute_difference_in_changes_between_members_as_percent_of_their_mean_size": 31.4}}}, {"quantity": "the saddle's energy from the gas, in eV", "methods_and_checks": ["Plane-wave PAW DFT on slabs in the DFT code, with no zero-point terms. A learned potential proposed the structures, r²SCAN+rVV10 converged them, and any other method is a single point on those. This sort of step missed our check against measurements. Against 3 measured activation energies of hydrides' and HCl's sticking on Si(001) and Ge(001), with zero-point terms added and the lowest of our mechanisms for each, r²SCAN+rVV10 was off by 0.33 eV on average (98% of their mean size), and too low in each. On the same structures the error was 0.26 eV (77%) in HSE06-D3(BJ), 0.21 eV (62%) in rev-vdW-DF2, 0.19 eV (57%) in RPBE. An apparent activation energy of sticking is only a rough measure of the saddle's energy from the gas. RPBE has no dispersion term, so can put a state that dispersion binds, as it does a large adsorbed molecule, far too high. The methods' agreement is therefore also counted without it."], "members": [{"member": "(001)-2×1 in a cell of four dimers, at the two atoms of one dimer (bare Si and bare Si)", "r²SCAN+rVV10": -0.42, "HSE06-D3(BJ)": -0.54, "rev-vdW-DF2": -0.29, "RPBE": 0.11}, {"member": "(001)-2×1 with rebonded SB steps, at two neighbouring rebonded atoms at a step's foot (bare Si and bare Si)", "note": "Its value was withheld."}, {"member": "(001)-2×1, at the two atoms of one dimer (bare Si and bare Si)", "r²SCAN+rVV10": -0.43, "HSE06-D3(BJ)": -0.55, "rev-vdW-DF2": -0.3, "RPBE": 0.1}, {"member": "(111)-2×2 with adatoms, at an adatom and the nearest rest atom (bare Si and bare Si)", "r²SCAN+rVV10": -0.24, "HSE06-D3(BJ)": -0.43, "rev-vdW-DF2": -0.17, "RPBE": 0.16}], "agreement": {"margin": 0.03, "all methods but RPBE": {"on_each_member's_sign": {"agree": 3, "disagree": 0}, "on_each_pair's_order": {"agree": 2, "disagree": 0, "too_close_to_tell": 1}}, "all methods": {"on_each_member's_sign": {"agree": 0, "disagree": 3}, "on_each_pair's_order": {"agree": 2, "disagree": 0, "too_close_to_tell": 1}}, "HSE06-D3(BJ) against r²SCAN+rVV10": {"on_each_member's_sign": {"agree": 3, "disagree": 0}, "on_each_pair's_order": {"agree": 2, "disagree": 0, "too_close_to_tell": 1}, "mean_difference": -0.143, "mean_absolute_difference_as_percent_of_the_mean_size": 39.4, "mean_absolute_difference_in_changes_between_members_as_percent_of_their_mean_size": 36.8}, "rev-vdW-DF2 against r²SCAN+rVV10": {"on_each_member's_sign": {"agree": 3, "disagree": 0}, "on_each_pair's_order": {"agree": 2, "disagree": 0, "too_close_to_tell": 1}, "mean_difference": 0.11, "mean_absolute_difference_as_percent_of_the_mean_size": 30.3, "mean_absolute_difference_in_changes_between_members_as_percent_of_their_mean_size": 31.6}, "RPBE against r²SCAN+rVV10": {"on_each_member's_sign": {"agree": 0, "disagree": 3}, "on_each_pair's_order": {"agree": 2, "disagree": 0, "too_close_to_tell": 1}, "mean_difference": 0.487, "mean_absolute_difference_as_percent_of_the_mean_size": 133.9, "mean_absolute_difference_in_changes_between_members_as_percent_of_their_mean_size": 68.4}}}, {"quantity": "the adsorption energy, in eV", "methods_and_checks": ["Plane-wave PAW DFT on slabs in the DFT code, with no zero-point terms. A learned potential proposed the structures, r²SCAN+rVV10 converged them, and any other method is a single point on those. This sort of step missed our check against measurements. Against 3 measured activation energies of hydrides' and HCl's sticking on Si(001) and Ge(001), with zero-point terms added and the lowest of our mechanisms for each, r²SCAN+rVV10 was off by 0.33 eV on average (98% of their mean size), and too low in each. On the same structures the error was 0.26 eV (77%) in HSE06-D3(BJ), 0.21 eV (62%) in rev-vdW-DF2, 0.19 eV (57%) in RPBE. An apparent activation energy of sticking is only a rough measure of the saddle's energy from the gas. RPBE has no dispersion term, so can put a state that dispersion binds, as it does a large adsorbed molecule, far too high. The methods' agreement is therefore also counted without it."], "members": [{"member": "(001)-2×1 in a cell of four dimers, at the two atoms of one dimer (bare Si and bare Si)", "r²SCAN+rVV10": -1.0, "HSE06-D3(BJ)": -1.19, "rev-vdW-DF2": -0.85, "RPBE": -0.42}, {"member": "(001)-2×1 with rebonded SB steps, at two neighbouring rebonded atoms at a step's foot (bare Si and bare Si)", "note": "Its own record lists a doubt.", "r²SCAN+rVV10": -1.05, "HSE06-D3(BJ)": -1.28, "rev-vdW-DF2": -0.89, "RPBE": -0.51}, {"member": "(001)-2×1, at the two atoms of one dimer (bare Si and bare Si)", "r²SCAN+rVV10": -1.01, "HSE06-D3(BJ)": -1.2, "rev-vdW-DF2": -0.85, "RPBE": -0.43}, {"member": "(111)-2×2 with adatoms, at an adatom and the nearest rest atom (bare Si and bare Si)", "r²SCAN+rVV10": -0.3, "HSE06-D3(BJ)": -0.47, "rev-vdW-DF2": -0.23, "RPBE": -0.01}], "agreement": {"margin": 0.03, "all methods but RPBE": {"on_each_member's_sign": {"agree": 4, "disagree": 0}, "on_each_pair's_order": {"agree": 5, "disagree": 0, "too_close_to_tell": 1}}, "all methods": {"on_each_member's_sign": {"agree": 3, "disagree": 0, "too_close_to_tell": 1}, "on_each_pair's_order": {"agree": 5, "disagree": 0, "too_close_to_tell": 1}}, "HSE06-D3(BJ) against r²SCAN+rVV10": {"on_each_member's_sign": {"agree": 4, "disagree": 0}, "on_each_pair's_order": {"agree": 5, "disagree": 0, "too_close_to_tell": 1}, "mean_difference": -0.195, "mean_absolute_difference_as_percent_of_the_mean_size": 23.2, "mean_absolute_difference_in_changes_between_members_as_percent_of_their_mean_size": 8.0}, "rev-vdW-DF2 against r²SCAN+rVV10": {"on_each_member's_sign": {"agree": 4, "disagree": 0}, "on_each_pair's_order": {"agree": 5, "disagree": 0, "too_close_to_tell": 1}, "mean_difference": 0.135, "mean_absolute_difference_as_percent_of_the_mean_size": 16.1, "mean_absolute_difference_in_changes_between_members_as_percent_of_their_mean_size": 12.4}, "RPBE against r²SCAN+rVV10": {"on_each_member's_sign": {"agree": 3, "disagree": 0, "too_close_to_tell": 1}, "on_each_pair's_order": {"agree": 5, "disagree": 0, "too_close_to_tell": 1}, "mean_difference": 0.498, "mean_absolute_difference_as_percent_of_the_mean_size": 59.2, "mean_absolute_difference_in_changes_between_members_as_percent_of_their_mean_size": 40.3}}}, {"quantity": "the reaction energy, in eV", "methods_and_checks": ["Plane-wave PAW DFT on slabs in the DFT code, with no zero-point terms. A learned potential proposed the structures, r²SCAN+rVV10 converged them, and any other method is a single point on those. This sort of step missed our check against measurements. Against 3 measured activation energies of hydrides' and HCl's sticking on Si(001) and Ge(001), with zero-point terms added and the lowest of our mechanisms for each, r²SCAN+rVV10 was off by 0.33 eV on average (98% of their mean size), and too low in each. On the same structures the error was 0.26 eV (77%) in HSE06-D3(BJ), 0.21 eV (62%) in rev-vdW-DF2, 0.19 eV (57%) in RPBE. An apparent activation energy of sticking is only a rough measure of the saddle's energy from the gas. RPBE has no dispersion term, so can put a state that dispersion binds, as it does a large adsorbed molecule, far too high. The methods' agreement is therefore also counted without it."], "members": [{"member": "(001)-2×1 in a cell of four dimers, at the two atoms of one dimer (bare Si and bare Si)", "r²SCAN+rVV10": -2.54, "HSE06-D3(BJ)": -2.61, "rev-vdW-DF2": -2.29, "RPBE": -1.88}, {"member": "(001)-2×1 with rebonded SB steps, at two neighbouring rebonded atoms at a step's foot (bare Si and bare Si)", "note": "Its own record lists a doubt.", "r²SCAN+rVV10": -2.67, "HSE06-D3(BJ)": -2.74, "rev-vdW-DF2": -2.37, "RPBE": -1.99}, {"member": "(001)-2×1, at the two atoms of one dimer (bare Si and bare Si)", "r²SCAN+rVV10": -2.53, "HSE06-D3(BJ)": -2.6, "rev-vdW-DF2": -2.29, "RPBE": -1.87}, {"member": "(111)-2×2 with adatoms, at an adatom and the nearest rest atom (bare Si and bare Si)", "r²SCAN+rVV10": -2.12, "HSE06-D3(BJ)": -2.29, "rev-vdW-DF2": -1.89, "RPBE": -1.68}], "agreement": {"margin": 0.03, "all methods but RPBE": {"on_each_member's_sign": {"agree": 4, "disagree": 0}, "on_each_pair's_order": {"agree": 5, "disagree": 0, "too_close_to_tell": 1}}, "all methods": {"on_each_member's_sign": {"agree": 4, "disagree": 0}, "on_each_pair's_order": {"agree": 5, "disagree": 0, "too_close_to_tell": 1}}, "HSE06-D3(BJ) against r²SCAN+rVV10": {"on_each_member's_sign": {"agree": 4, "disagree": 0}, "on_each_pair's_order": {"agree": 5, "disagree": 0, "too_close_to_tell": 1}, "mean_difference": -0.095, "mean_absolute_difference_as_percent_of_the_mean_size": 3.9, "mean_absolute_difference_in_changes_between_members_as_percent_of_their_mean_size": 18.1}, "rev-vdW-DF2 against r²SCAN+rVV10": {"on_each_member's_sign": {"agree": 4, "disagree": 0}, "on_each_pair's_order": {"agree": 5, "disagree": 0, "too_close_to_tell": 1}, "mean_difference": 0.255, "mean_absolute_difference_as_percent_of_the_mean_size": 10.3, "mean_absolute_difference_in_changes_between_members_as_percent_of_their_mean_size": 13.3}, "RPBE against r²SCAN+rVV10": {"on_each_member's_sign": {"agree": 4, "disagree": 0}, "on_each_pair's_order": {"agree": 5, "disagree": 0, "too_close_to_tell": 1}, "mean_difference": 0.61, "mean_absolute_difference_as_percent_of_the_mean_size": 24.7, "mean_absolute_difference_in_changes_between_members_as_percent_of_their_mean_size": 43.4}}}]}